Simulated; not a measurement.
{"formula": "Y3Sb5O12", "space_group": "I-43m", "property": "Bader charges", "method": {"name": "r²SCAN, with Bader's analysis of the density", "program": "our DFT code", "known_error": "In our tests on over 100 crystals, our DFT code's and VASP's mean charges of an element differed by 0.01 e in the median, and by about 0.3 e at most, in perchlorates, where our DFT code's match a calculation with all the electrons."}, "notes": ["A Bader charge is not an oxidation state: in a salt it's usually smaller, and in an alloy it also counts how the atoms share the space.", "Our own script averages the atoms' charges, and gives any maximum of the density on a bond between two like atoms of a non-metal or metalloid to those atoms.", "The values leave out spin–orbit coupling.", "The remaining notes are on the crystal's structure and ground state.", "The gap in r²SCAN is typically 20 to 30% too narrow, by our tests."], "values": {"mean_charges_e": {"Y": 2.29, "Sb": 1.9, "O": -1.36}, "mean_basin_volumes_Å3": {"Y": 12.4, "Sb": 21.7, "O": 14.0}}, "structure": {"cell": {"a": 10.788}, "sites": [["Y", "12d", 0.25, 0.5, 0], ["Sb", "8c", 0.2424, 0.2424, 0.2424], ["Sb", "12e", 0.2825, 0, 0], ["O", "24g", 0.0999, 0.0999, 0.3968], ["O", "24g", 0.1394, 0.1394, 0.6606]], "relaxed_in": "r²SCAN", "starting_structure": "a calculated one from the Materials Project"}, "ground_state": {"method": "r²SCAN", "program": "our DFT code", "energy_above_hull_meV_per_atom": 0, "magnetic_order": "none"}, "run_times": {"this_property": ["Our DFT code, r²SCAN single point with Bader charges (40 atoms, 4×4×4 k-mesh): 54 s on 4 vCPUs (AMD EPYC)."]}}